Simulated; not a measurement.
{"series": "Ions by the loss of OH from AlCl₃₋ₙ(OH)ₙ, in the gas", "what_changes": "the number of Cl ligands that OH replaces, n", "about": "These values are gathered from the members' own records, and the series may have further members that aren't given here. A pair of members is compared in the methods that have both. The methods disagree on it if two put it in opposite orders, each by more than any stated margin, and it's otherwise too close to tell if one is within that margin. Signs are counted likewise. A percentage is null where the mean size is within the margin. Agreement between methods doesn't show that they're right.", "quantities": [{"quantity": "the threshold at 0 K of dissociative attachment, with the electron on what is lost, in eV", "methods_and_checks": ["A threshold is the least energy that an electron has to bring for the parts at rest, with no barrier or resonance calculated, and a negative one means that the step gives out energy. Single points in PySCF, in a triple-zeta basis with diffuse functions (quadruple zeta for CCSD(T)), on ωB97X-D3(BJ) structures, with a shared spin–orbit shift and, unless the value is vertical, zero-point energy. A member may never have been made. Each ion has the lowest form that any start reached. Other isomers weren't searched for, and may lie lower. Thresholds of attachment aren't checked against measurements."], "members": [{"member": "e⁻ + AlCl2(OH) → AlCl2 + OH⁻", "ωB97M-V": 3.75, "PBE0-D3(BJ)": 3.59, "r²SCAN-D4": 3.61, "B2GP-PLYP-D3(BJ)": 3.65, "CCSD(T)": 3.7}, {"member": "e⁻ + AlCl(OH)2 → AlCl(OH) + OH⁻", "ωB97M-V": 3.8, "PBE0-D3(BJ)": 3.64, "r²SCAN-D4": 3.64, "B2GP-PLYP-D3(BJ)": 3.7, "CCSD(T)": 3.74}, {"member": "e⁻ + Al(OH)3 → Al(OH)2 + OH⁻", "ωB97M-V": 3.86, "PBE0-D3(BJ)": 3.68, "r²SCAN-D4": 3.67, "B2GP-PLYP-D3(BJ)": 3.76, "CCSD(T)": 3.78}], "agreement": {"margin": 0.05, "all methods": {"on_each_member's_sign": {"agree": 3, "disagree": 0}, "on_each_pair's_order": {"agree": 1, "disagree": 0, "too_close_to_tell": 2}}, "PBE0-D3(BJ) against ωB97M-V": {"on_each_member's_sign": {"agree": 3, "disagree": 0}, "on_each_pair's_order": {"agree": 1, "disagree": 0, "too_close_to_tell": 2}, "mean_difference": -0.167, "mean_absolute_difference_as_percent_of_the_mean_size": 4.4, "mean_absolute_difference_in_changes_between_members_as_percent_of_their_mean_size": 18.2}, "r²SCAN-D4 against ωB97M-V": {"on_each_member's_sign": {"agree": 3, "disagree": 0}, "on_each_pair's_order": {"agree": 1, "disagree": 0, "too_close_to_tell": 2}, "mean_difference": -0.163, "mean_absolute_difference_as_percent_of_the_mean_size": 4.3, "mean_absolute_difference_in_changes_between_members_as_percent_of_their_mean_size": 45.5}, "B2GP-PLYP-D3(BJ) against ωB97M-V": {"on_each_member's_sign": {"agree": 3, "disagree": 0}, "on_each_pair's_order": {"agree": 2, "disagree": 0, "too_close_to_tell": 1}, "mean_difference": -0.1, "mean_absolute_difference_as_percent_of_the_mean_size": 2.6, "mean_absolute_difference_in_changes_between_members_as_percent_of_their_mean_size": 0.0}, "CCSD(T) against ωB97M-V": {"on_each_member's_sign": {"agree": 3, "disagree": 0}, "on_each_pair's_order": {"agree": 1, "disagree": 0, "too_close_to_tell": 2}, "mean_difference": -0.0633, "mean_absolute_difference_as_percent_of_the_mean_size": 1.7, "mean_absolute_difference_in_changes_between_members_as_percent_of_their_mean_size": 27.3}}}, {"quantity": "the threshold at 0 K of dissociative ionisation, in eV", "methods_and_checks": ["A threshold is the least energy that an electron has to bring for the parts at rest, with no barrier or resonance calculated, and a negative one means that the step gives out energy. Single points in PySCF, in a triple-zeta basis with diffuse functions (quadruple zeta for CCSD(T)), on ωB97X-D3(BJ) structures, with a shared spin–orbit shift and, unless the value is vertical, zero-point energy. A member may never have been made. Each ion has the lowest form that any start reached. Other isomers weren't searched for, and may lie lower. The check that follows covers only the members that are marked as within it. On 16 measured thresholds of dissociative ionisation (of halomethanes, three hydrides and three carbonyls), ωB97M-V is off by a mean of 0.25 eV (2.1%), which passes the limit of 3% that was set beforehand, as do its trends."], "members": [{"member": "e⁻ + AlCl2(OH) → AlCl2⁺ + OH + 2 e⁻", "ωB97M-V": 13.19, "PBE0-D3(BJ)": 13.11, "r²SCAN-D4": 13.18, "B2GP-PLYP-D3(BJ)": 13.2, "CCSD(T)": 13.3}, {"member": "e⁻ + AlCl(OH)2 → AlCl(OH)⁺ + OH + 2 e⁻", "ωB97M-V": 12.96, "PBE0-D3(BJ)": 12.89, "r²SCAN-D4": 12.96, "B2GP-PLYP-D3(BJ)": 12.97, "CCSD(T)": 13.07}, {"member": "e⁻ + Al(OH)3 → Al(OH)2⁺ + OH + 2 e⁻", "note": "Al(OH)2⁺ keeps 2 imaginary modes, of up to 89i cm⁻¹, which pushing the atoms that way didn't remove.", "ωB97M-V": 12.71, "PBE0-D3(BJ)": 12.65, "r²SCAN-D4": 12.7, "B2GP-PLYP-D3(BJ)": 12.72, "CCSD(T)": 12.81}], "agreement": {"margin": 0.05, "all methods": {"on_each_member's_sign": {"agree": 3, "disagree": 0}, "on_each_pair's_order": {"agree": 3, "disagree": 0}}, "PBE0-D3(BJ) against ωB97M-V": {"on_each_member's_sign": {"agree": 3, "disagree": 0}, "on_each_pair's_order": {"agree": 3, "disagree": 0}, "mean_difference": -0.07, "mean_absolute_difference_as_percent_of_the_mean_size": 0.5, "mean_absolute_difference_in_changes_between_members_as_percent_of_their_mean_size": 4.2}, "r²SCAN-D4 against ωB97M-V": {"on_each_member's_sign": {"agree": 3, "disagree": 0}, "on_each_pair's_order": {"agree": 3, "disagree": 0}, "mean_difference": -0.00667, "mean_absolute_difference_as_percent_of_the_mean_size": 0.1, "mean_absolute_difference_in_changes_between_members_as_percent_of_their_mean_size": 2.1}, "B2GP-PLYP-D3(BJ) against ωB97M-V": {"on_each_member's_sign": {"agree": 3, "disagree": 0}, "on_each_pair's_order": {"agree": 3, "disagree": 0}, "mean_difference": 0.01, "mean_absolute_difference_as_percent_of_the_mean_size": 0.1, "mean_absolute_difference_in_changes_between_members_as_percent_of_their_mean_size": 0.0}, "CCSD(T) against ωB97M-V": {"on_each_member's_sign": {"agree": 3, "disagree": 0}, "on_each_pair's_order": {"agree": 3, "disagree": 0}, "mean_difference": 0.107, "mean_absolute_difference_as_percent_of_the_mean_size": 0.8, "mean_absolute_difference_in_changes_between_members_as_percent_of_their_mean_size": 2.1}}}, {"quantity": "the threshold at 0 K of dissociative attachment, with the electron on what remains, in eV", "methods_and_checks": ["A threshold is the least energy that an electron has to bring for the parts at rest, with no barrier or resonance calculated, and a negative one means that the step gives out energy. Single points in PySCF, in a triple-zeta basis with diffuse functions (quadruple zeta for CCSD(T)), on ωB97X-D3(BJ) structures, with a shared spin–orbit shift and, unless the value is vertical, zero-point energy. A member may never have been made. Each ion has the lowest form that any start reached. Other isomers weren't searched for, and may lie lower. Thresholds of attachment aren't checked against measurements."], "members": [{"member": "e⁻ + AlCl2(OH) → AlCl2⁻ + OH", "ωB97M-V": 3.03, "PBE0-D3(BJ)": 2.95, "r²SCAN-D4": 3.13, "B2GP-PLYP-D3(BJ)": 3.14, "CCSD(T)": 3.13}, {"member": "e⁻ + AlCl(OH)2 → AlCl(OH)⁻ + OH", "ωB97M-V": 3.46, "PBE0-D3(BJ)": 3.37, "r²SCAN-D4": 3.53, "B2GP-PLYP-D3(BJ)": 3.58, "CCSD(T)": 3.55}, {"member": "e⁻ + Al(OH)3 → Al(OH)2⁻ + OH", "ωB97M-V": 4.06, "PBE0-D3(BJ)": 3.94, "r²SCAN-D4": 4.06, "B2GP-PLYP-D3(BJ)": 4.16, "CCSD(T)": 4.1}], "agreement": {"margin": 0.05, "all methods": {"on_each_member's_sign": {"agree": 3, "disagree": 0}, "on_each_pair's_order": {"agree": 3, "disagree": 0}}, "PBE0-D3(BJ) against ωB97M-V": {"on_each_member's_sign": {"agree": 3, "disagree": 0}, "on_each_pair's_order": {"agree": 3, "disagree": 0}, "mean_difference": -0.0967, "mean_absolute_difference_as_percent_of_the_mean_size": 2.7, "mean_absolute_difference_in_changes_between_members_as_percent_of_their_mean_size": 3.9}, "r²SCAN-D4 against ωB97M-V": {"on_each_member's_sign": {"agree": 3, "disagree": 0}, "on_each_pair's_order": {"agree": 3, "disagree": 0}, "mean_difference": 0.0567, "mean_absolute_difference_as_percent_of_the_mean_size": 1.6, "mean_absolute_difference_in_changes_between_members_as_percent_of_their_mean_size": 9.7}, "B2GP-PLYP-D3(BJ) against ωB97M-V": {"on_each_member's_sign": {"agree": 3, "disagree": 0}, "on_each_pair's_order": {"agree": 3, "disagree": 0}, "mean_difference": 0.11, "mean_absolute_difference_as_percent_of_the_mean_size": 3.1, "mean_absolute_difference_in_changes_between_members_as_percent_of_their_mean_size": 1.9}, "CCSD(T) against ωB97M-V": {"on_each_member's_sign": {"agree": 3, "disagree": 0}, "on_each_pair's_order": {"agree": 3, "disagree": 0}, "mean_difference": 0.0767, "mean_absolute_difference_as_percent_of_the_mean_size": 2.2, "mean_absolute_difference_in_changes_between_members_as_percent_of_their_mean_size": 5.8}}}]}